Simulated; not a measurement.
{"formula": "SmScGe", "space_group": "I4/mmm", "property": "orbital make-up of the electronic states", "method": {"name": "r²SCAN, with Löwdin's projections of the states", "program": "our DFT code", "known_error": "In our tests on 61 crystals, our DFT code and VASP agreed within 0.05 eV on a centre and 1 point on a share nine times in ten, but another choice of orbitals often changes a share by 10 to 60% of itself, and typically moves a centre by 0.1 eV, or by 0.3 for an early metal's d and 0.7 for a metal's p."}, "notes": ["Our DFT code projects the states on free atoms' orbitals, made orthogonal by Löwdin's method, and our own script averages over energy, so counts and shares are approximate.", "A shell's centre is the mean energy of the middle 80% of its filled states, over all its element's atoms, and its marks are the means around their 10% and 90% points. Its count includes its share of the bonds, so a formally empty shell has one too.", "Energies are from the Fermi level, and states are counted down to −17 eV. A shell may have gaps between its marks, so its centre is a mean and needn't be a level. Weight in a distant band can pull a mark far out, and the centre too.", "Densities of states are of both spins, and are converged to about 5%, except beside narrow peaks and in dips. Those at the Fermi level are averaged over about 0.1 eV, so beside a steep edge they take in its tail.", "The rest of the states lies in shells that aren't named, such as most elements' outer s, or in no orbital, as between the atoms. Most metals' empty p shells aren't projected on, so their neighbours' counts and shares take in part of that weight.", "The d shells of Sm and Sc are wide enough to take in part of the neighbours' states, so their weight in the filled states and at the Fermi level can be too high.", "The remaining notes are on the crystal's structure and ground state.", "Sm is calculated as trivalent, with its 4f electrons held in the core, so their moment and levels are left out. Its PAW file is pslibrary's, regenerated with an added f projector that was set by agreement with VASP.", "r²SCAN can give a metal moments that are too large, or that the real one lacks, and can choose the wrong order."], "structure": {"cell": {"a": 4.281, "c": 15.799}, "sites": [["Sm", "4e", 0, 0, 0.1776], ["Sc", "4c", 0, 0.5, 0], ["Ge", "4e", 0, 0, 0.3759]], "relaxed_in": "r²SCAN", "starting_structure": "a calculated one from the Open Quantum Materials Database"}, "values": {"filled_shells": {"Sm 5d": {"electrons_per_atom": 2.1, "centre_eV": -1.67, "lower_mark_eV": -5.6, "upper_mark_eV": -0.3}, "Sc 3d": {"electrons_per_atom": 1.8, "centre_eV": -1.5, "lower_mark_eV": -4.5, "upper_mark_eV": -0.3}, "Ge 4s": {"electrons_per_atom": 1.4, "centre_eV": -8.36, "lower_mark_eV": -8.9, "upper_mark_eV": -7.0}, "Ge 4p": {"electrons_per_atom": 3.3, "centre_eV": -2.12, "lower_mark_eV": -3.5, "upper_mark_eV": -1.1}}, "states_at_the_fermi_level_per_eV_per_atom": 0.51, "mean_states_per_eV_per_atom_in_ranges_from_the_fermi_level": {"−1.5 to 0 eV": 0.68, "−0.3 to 0 eV": 0.51, "0 to 0.3 eV": 0.55, "0 to 1.5 eV": 0.83}, "shares_at_the_fermi_level_percent": {"Sc 3d": 54, "Sm 5d": 30, "Ge 4p": 7, "the rest": 8}, "states_at_the_fermi_level_per_eV_per_atom_of_its_element": {"Sm 5d": 0.46, "Sc 3d": 0.82, "Ge 4s": 0.005, "Ge 4p": 0.11}}, "ground_state": {"method": "r²SCAN", "program": "our DFT code", "energy_above_hull_meV_per_atom": 0, "magnetic_order_without_4f_moments": "ferromagnetic"}, "notes_on_the_results": {"notes": ["Within 1.5 eV of the Fermi level the density of states, per eV and atom and averaged over about 0.1 eV, is highest (1.51) at +0.50 eV. It stays above half of that from +0.28 to +1.03 eV. Within 1.5 eV of the Fermi level it is lowest (0.49) at −0.70 eV."]}, "run_times": {"this_property": ["Our DFT code, r²SCAN single point with density of states (6 atoms, 9×9×9 k-mesh, 16×16×16 k-mesh for the density of states, spin-polarised): 43 s on 16 vCPUs (AMD EPYC)."]}}